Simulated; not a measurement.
{"formula": "Na3MoO3F3", "space_group": "R3", "property": "Pockels effect", "method": {"name": "r²SCAN perturbation theory for χ⁽²⁾, the Raman tensors, the Born charges and the vibrations at Γ, in a clamped cell at 0 K and at low optical frequency", "program": "The DFT code, with our own scripts for combining those by Veithen, Gonze and Ghosez's formula", "known_error": "In our tests on ten bulk crystals with gaps over 1.5 eV in r²SCAN, a main entry was typically 16% from the measured one and 0.6 to 1.3 times it, but three or four times off against films of AlN and GaN, and other entries were rougher."}, "notes": ["r is in Voigt's notation, with x along a and z along c. Symmetry gives the entries that aren't listed, and all change sign in the inverted crystal.", "Each largest value is over all polarisations of the light and directions of the field. The field's sense, which isn't given, is the one that makes r positive, and its parts' signs follow that.", "A field E changes the refractive index n by −n³rE/2.", "The remaining notes are on the crystal's structure and ground state.", "In a wide-gap oxide of Ti, V, Nb, Ta, Mo or W, the gap in r²SCAN is typically 0 to 15% below the measured edge of absorption, by our tests."], "structure": {"cell": {"a": 5.591, "c": 14.544}, "sites": [["Na", "3a", 0, 0, 0], ["Na", "3a", 0, 0, 0.2187], ["Na", "3a", 0, 0, 0.502], ["Mo", "3a", 0, 0, 0.7279], ["O", "9b", 0.029, 0.4064, 0.4448], ["F", "9b", 0.0796, 0.6916, 0.291]], "relaxed_in": "r²SCAN", "starting_structure": "a measured one from the Crystallography Open Database"}, "values": {"largest_r_pm_per_V": 3.56, "largest_n3r_pm_per_V": 12.1, "largest_n3r_over_the_permittivity_along_the_field_pm_per_V": 2.02, "of_the_largest_r": {"light_polarised": "along c", "field": "along c", "electrons_part_pm_per_V": 1.69, "ions_part_pm_per_V": 1.86, "clamped_permittivity_along_the_field": 5.97, "vibrations_that_give_most": [{"frequency_cm-1": 130, "part_pm_per_V": 0.83, "kinetic_energy": "62% on Na and 26% on F"}, {"frequency_cm-1": 234, "part_pm_per_V": 0.63, "kinetic_energy": "64% on Na and 23% on F"}, {"frequency_cm-1": 919, "part_pm_per_V": 0.44, "kinetic_energy": "94% on O"}]}, "r_pm_per_V": {"r33": 3.56, "r13": 0.87, "r11": 0.61, "r41": 0.28, "r51": 0.22, "r22": 0.0}, "electrons_parts_pm_per_V": {"r33": 1.69, "r13": 0.34, "r11": 0.1, "r41": 0.0, "r51": 0.38, "r22": -0.1}, "ions_parts_pm_per_V": {"r33": 1.86, "r13": 0.53, "r11": 0.51, "r41": 0.28, "r51": -0.16, "r22": 0.1}, "refractive_indices_for_light_polarised": {"across c": 1.593, "along c": 1.502}}, "ground_state": {"method": "r²SCAN", "program": "dft", "energy_above_hull_meV_per_atom": 0, "magnetic_order": "none"}, "notes_on_the_results": {"notes": ["The electrons' response keeps r²SCAN's own gap, which is about 4.5 eV on its k-mesh, though a mesh can miss the band edges. The cell is clamped, as above its acoustic resonances, so the part that a piezoelectric strain adds is left out.", "The product n³r is largest for about the same light and field as r.", "The ratio of n³r to the clamped permittivity along the field is largest for about the same light and field as r."]}, "run_times": {"this_property": ["r²SCAN DFPT Raman tensors and χ⁽²⁾ with their ground state (10 atoms, 3×3×3 k-mesh, further k-points of its own for the field's response): 21 s on 16 vCPUs (AMD EPYC).", "r²SCAN DFPT Γ-point phonons, permittivity and Born charges with their ground state (10 atoms, 4×4×4 k-mesh, further k-points of its own for the field's response): 13 s on 16 vCPUs (AMD EPYC).", "Together these used 9.1 vCPU-minutes."]}}